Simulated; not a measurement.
{"formula": "Rb4PdSi2O7", "space_group": "P-1", "property": "relaxed structure and formation energy", "method": {"name": "r²SCAN", "program": "dft", "known_error": "On oxides and halides in our tests, it missed measured formation enthalpies by 0.07 eV per atom and volumes by 1% on average. Its competing phases and elements may have used any of our builds. Put on one zero, their energies agreed within 0.13 meV per atom in nine of ten, but about one magnetic run in fifty ended in another state."}, "notes": ["A learned potential took the relaxation's first steps, and DFT finished it. No distortion of lower symmetry was looked for, except any that an order of spins or orbitals brings, so the crystal may be unstable against one.", "The hull is built from a list of measured and predicted phases of these elements, in the same method. Most of those were relaxed by a learned potential and then loosely by DFT, which in a few left the potential's cell as it was.", "In our tests the cohesive energies of 22 transition metals missed by 0.4 eV per atom on average, and a compound carries its elements' errors in proportion.", "A label such as Rb1 counts that element's sites, in the structure's order.", "The formation energy is relative to bcc Rb, fcc Pd (ferromagnetic in r²SCAN, unlike the real metal; the moments lower that metal by about 10 meV per Pd atom), diamond Si and O₂ molecules.", "Our list of phases has no other structure of this formula, so none was compared.", "In our tests on compounds of Rh, Ir, Pd, Pt or Au with oxygen or a halogen, the gap in r²SCAN was typically 30 to 50% narrower than HSE06's, which may itself be too wide."], "structure": {"cell": {"a": 6.245, "b": 7.184, "c": 7.205, "alpha": 114.52, "beta": 107.76, "gamma": 99.19}, "sites": [["Rb", "2i", 0.1763, 0.783, 0.4162], ["Rb", "2i", 0.439, 0.7255, 0.957], ["Pd", "1a", 0, 0, 0], ["Si", "2i", 0.2884, 0.2808, 0.4275], ["O", "1h", 0.5, 0.5, 0.5], ["O", "2i", 0.0292, 0.2755, 0.2715], ["O", "2i", 0.3026, 0.2688, 0.6463], ["O", "2i", 0.3256, 0.0711, 0.2416]], "relaxed_in": "r²SCAN", "before_relaxation": {"source": "a calculated one from the Open Quantum Materials Database", "space_group": "P-1", "cell": {"a": 6.212, "b": 7.14, "c": 7.166, "alpha": 114.22, "beta": 107.62, "gamma": 99.21}, "sites": [["Rb", "2i", 0.1731, 0.7791, 0.4098], ["Rb", "2i", 0.4403, 0.7262, 0.9572], ["Pd", "1a", 0, 0, 0], ["Si", "2i", 0.2876, 0.2794, 0.4296], ["O", "1h", 0.5, 0.5, 0.5], ["O", "2i", 0.026, 0.2763, 0.2728], ["O", "2i", 0.3025, 0.2695, 0.6524], ["O", "2i", 0.3281, 0.0681, 0.2444]]}}, "values": {"formation_energy_eV_per_atom": -2.231, "energy_above_hull_meV_per_atom": 0, "cohesive_energy_eV_per_atom": 4.83, "band_gap_eV": 2.42, "gap_is_direct": false, "least_direct_gap_eV": 2.53, "density_g_per_cm3": 3.87, "volume_Å3_per_atom": 18.88, "magnetic_order": "none", "dimensions_of_bonding": 3, "is_polar": false, "nearest_neighbours_Å": {"Si–O": 1.59, "Pd–O": 2.05, "Rb–O": 2.8}, "neighbours": {"Rb1": "8 O at 2.82 to 3.47 Å and 3 Si (1 at 3.36, 1 at 3.45 and 1 at 3.49 Å)", "Rb2": "6 O at 2.80 to 3.19 Å", "Pd": "4 O (2 at 2.05 and 2 at 2.06 Å) [PdO₄ square, angles 77 to 103°]", "Si": "4 O (1 at 1.59, 2 at 1.65 and 1 at 1.66 Å) [SiO₄ tetrahedron, angles 101 to 116°]", "O1": "2 Si at 1.65 Å (180° apart) and 4 Rb at 3.19 Å", "O2": "1 Si at 1.65 Å, 1 Pd at 2.06 Å (Si–O–Pd 91°) and 3 Rb (1 at 2.88, 1 at 3.04 and 1 at 3.23 Å)", "O3": "1 Si at 1.59 Å and 5 Rb (4 at 2.80 to 3.01 and 1 at 3.47 Å)", "O4": "1 Si at 1.66 Å, 1 Pd at 2.05 Å (Si–O–Pd 91°) and 4 Rb (1 at 2.84, 1 at 2.95 and 2 at 3.00 Å)"}, "shortest_distances_of_other_pairs_Å": {"Pd–Si": 2.66, "Si–Si": 3.3, "Rb–Pd": 3.59, "Rb–Rb": 3.64}, "lowest_mixture_of_other_formulas": [{"formula": "Rb2SiO3", "space_group": "P2_1/c", "share_of_atoms": 0.857, "formation_energy_eV_per_atom": -2.498, "structure_is_from": "the Materials Project"}, {"formula": "PdO", "space_group": "P4_2/mmc", "share_of_atoms": 0.143, "formation_energy_eV_per_atom": -0.586, "structure_is_from": "the Materials Project"}], "energy_above_that_mixture_meV_per_atom": -7}, "notes_on_the_results": {"notes": ["Through its 4 O, Pd shares edges with 2 Si. Through its 4 O, Si shares an edge with 1 Pd, and a corner with 1 Si (Si–O–Si 180°). That count leaves out Rb.", "The relaxed crystal is itself among the listed phases, one from OQMD.", "No moments survive from a start with parallel spins.", "The band gap is indirect, from the zone-boundary point k = (0, 0, 0.5) to the zone-boundary point k = (0, 0.5, −0.5). The least direct gap lies at the zone-boundary point k = (0, 0.5, −0.5). Here k is in the reciprocal axes of the conventional cell."]}, "run_times": {"relaxation_and_ground_state": ["The learned potential PET-MAD, first guess at the structure, which DFT may not use (14 atoms): 18 s on 4 vCPUs (AMD EPYC).", "r²SCAN single point, 2 runs (14 atoms): 9 s (45 k-points, spin-polarised) and 25 s (150 k-points) on 16 vCPUs (Intel Xeon).", "r²SCAN relaxation (14 atoms, 45 k-points, 5 steps): 7 s on 16 vCPUs (AMD EPYC).", "r²SCAN single point with band energies, 2 runs (14 atoms, 45 k-points): 5 s (bands at 61 k-points) and 6 s (bands at 144 k-points) on 16 vCPUs (AMD EPYC).", "Together these used 15 vCPU-minutes."]}}